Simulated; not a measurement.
{"formula": "Ca4HoO(BO3)3", "space_group": "Cm", "property": "band gap", "method": {"name": "HSE06, without phonons or spin–orbit coupling", "program": "our DFT code"}, "notes": ["Real 4f levels can lie within the gap, and absorb light below it.", "The remaining notes are on the crystal's structure and ground state.", "Ho is calculated as trivalent, with its 4f electrons held in the core, so their moment and levels are left out. Its PAW file is pslibrary's, regenerated with an added f projector that was set by agreement with VASP."], "values": {"band_gap_eV": 6.24, "gap_type": "direct", "valence_top_at": "Γ", "conduction_bottom_at": "Γ", "least_direct_gap_eV": 6.24}, "structure": {"cell": {"a": 8.05, "b": 15.956, "c": 3.514, "beta": 101.18}, "sites": [["Ca", "4b", 0, 0.1119, 0], ["Ca", "4b", 0.1198, 0.317, 0.324], ["Ho", "2a", 0.3619, 0, 0.6757], ["B", "2a", 0.7306, 0, 0.3717], ["B", "4b", 0.3078, 0.1936, 0.7534], ["O", "2a", 0.1912, 0, 0.0971], ["O", "2a", 0.556, 0, 0.2751], ["O", "4b", 0.1487, 0.1731, 0.5569], ["O", "4b", 0.3172, 0.4253, 0.42], ["O", "4b", 0.331, 0.2679, 0.9529], ["O", "4b", 0.4432, 0.14, 0.7471]], "relaxed_in": "r²SCAN", "starting_structure": "a calculated one from the Open Quantum Materials Database"}, "ground_state": {"method": "r²SCAN", "program": "our DFT code", "energy_above_hull_meV_per_atom": 5, "band_gap_eV": 5.13, "magnetic_order_without_4f_moments": "none"}, "notes_on_the_results": {"on_the_method": {"known_error": "In our tests on 19 crystals other than halides to which it gave over 6 eV, HSE06 missed the measured gap, mostly an edge of absorption, by 0.65 eV on average, and was usually too narrow."}}, "run_times": {"this_property": ["Our DFT code, HSE06 single point with band energies (18 atoms, 24 k-points, bands at 3 k-points): 63 s on 16 vCPUs (AMD EPYC)."]}}